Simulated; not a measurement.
{"formula": "La15Mg4Al", "space_group": "P4/mmm", "property": "orbital make-up of the electronic states", "method": {"name": "r²SCAN, with Löwdin's projections of the states", "program": "our DFT code", "known_error": "In our tests on 61 crystals, our DFT code and VASP agreed within 0.05 eV on a centre and 1 point on a share nine times in ten, but another choice of orbitals often changes a share by 10 to 60% of itself, and typically moves a centre by 0.1 eV, or by 0.3 for an early metal's d and 0.7 for a metal's p."}, "notes": ["Our DFT code projects the states on free atoms' orbitals, made orthogonal by Löwdin's method, and our own script averages over energy, so counts and shares are approximate.", "A shell's centre is the mean energy of the middle 80% of its filled states, over all its element's atoms, and its marks are the means around their 10% and 90% points. Its count includes its share of the bonds, so a formally empty shell has one too.", "Energies are from the Fermi level, and states are counted down to −12 eV, or −17 for La 5d and Al 3p. A shell may have gaps between its marks, so its centre is a mean and needn't be a level. Weight in a distant band can pull a mark far out, and the centre too.", "Densities of states are of both spins, and are converged to about 5%, except beside narrow peaks and in dips. Those at the Fermi level are averaged over about 0.1 eV, so beside a steep edge they take in its tail.", "The rest of the states lies in shells that aren't named, such as most elements' outer s, or in no orbital, as between the atoms. Most metals' empty p shells aren't projected on, so their neighbours' counts and shares take in part of that weight.", "The d shell of La is wide enough to take in part of the neighbours' states, so its weight in the filled states and at the Fermi level can be too high.", "The f shell of La is empty in the free atom, so its count is mixed in from other states, and its weight in the filled states and at the Fermi level depends much on the projection."], "caution": "The crystal's structure or ground state is in some doubt; see the notes after the results.", "values": {"filled_shells": {"La 5d": {"electrons_per_atom": 2.4, "centre_eV": -1.01, "lower_mark_eV": -2.3, "upper_mark_eV": -0.2}, "La 4f": {"electrons_per_atom": 0.1, "centre_eV": -0.65, "lower_mark_eV": -1.6, "upper_mark_eV": -0.1}, "Al 3p": {"electrons_per_atom": 2.1, "centre_eV": -1.29, "lower_mark_eV": -2.3, "upper_mark_eV": -0.4}}, "states_at_the_fermi_level_per_eV_per_atom": 1.16, "mean_states_per_eV_per_atom_in_ranges_from_the_fermi_level": {"−1.5 to 0 eV": 1.2, "−0.3 to 0 eV": 1.15, "0 to 0.3 eV": 1.25, "0 to 1.5 eV": 1.47}, "shares_at_the_fermi_level_percent": {"La 5d": 77, "La 4f": 8, "Al 3p": 2, "the rest": 13}, "states_at_the_fermi_level_per_eV_per_atom_of_its_element": {"La 5d": 1.19, "La 4f": 0.13, "Al 3p": 0.45}}, "structure": {"cell": {"a": 5.852, "c": 19.497}, "sites": [["La", "1a", 0, 0, 0], ["La", "2e", 0, 0.5, 0.5], ["La", "2g", 0, 0, 0.2], ["La", "2g", 0, 0, 0.3795], ["La", "4i", 0, 0.5, 0.0934], ["La", "4i", 0, 0.5, 0.3029], ["Mg", "2h", 0.5, 0.5, 0.1978], ["Mg", "2h", 0.5, 0.5, 0.4026], ["Al", "1c", 0.5, 0.5, 0]], "relaxed_in": "r²SCAN", "starting_structure": "a calculated one from the Alexandria database"}, "ground_state": {"method": "r²SCAN", "program": "our DFT code", "energy_above_hull_meV_per_atom": 87, "magnetic_order": "none"}, "notes_on_the_results": {"notes": ["Within 1.5 eV of the Fermi level the density of states, per eV and atom and averaged over about 0.1 eV, is highest (2.01) at the upper end of that range. Within 1.5 eV of the Fermi level it is lowest (1.02) at −0.75 eV.", "The remaining notes are on the crystal's structure and ground state.", "Started from a learned potential's guess instead, DFT relaxes the crystal into another form, with space group P4/mmm and 33.20 Å³ per atom, which is 47 meV per atom lower, and which the energy above the hull doesn't count."]}, "run_times": {"this_property": ["Our DFT code, r²SCAN single point with density of states (20 atoms, 108 k-points, 484-point k-mesh for the density of states): 50 s on 16 vCPUs (AMD EPYC)."]}}